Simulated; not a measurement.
{"formula": "Ca2MgO3", "space_group": "P-3m1", "property": "Seebeck coefficient against doping and temperature", "of": {"carriers": "electrons"}, "method": {"name": "Boltzmann equation at a constant relaxation time, on HSE06's bands with spin–orbit coupling, as our own script fitted them to its levels and r²SCAN's", "program": "The DFT code and BoltzTraP2 26.3.1", "known_error": "In our only tests with gaps over 1 eV in r²SCAN, on three oxides and TiCoSb, whose gaps reach 2.2 eV, it fell short of all 14 measured coefficients, typically by a third."}, "notes": ["BoltzTraP2 interpolated the bands from 212 k-points that symmetry leaves distinct, and misses further points near the edges by about 1 meV.", "Each mass is that of one parabolic band with as many electrons and the same conductivity or Seebeck coefficient.", "The values without an axis are for grains of all orientations side by side.", "While one sign of carrier conducts, the coefficient depends on how the relaxation time changes with energy, and not on its length. The second set of values has scattering in proportion to the density of states, which in doped crystals missed measurements by more, nearly always falling short, and sometimes had the wrong sign.", "The highest power factor is sought among the dopings of 10¹⁷ to 10²¹ per cm³ that give the coefficient the carriers' own sign, and leave the Fermi level within 0.5 eV of the gap.", "Doping only moves the Fermi level in the static crystal's bands, which is crude at 10²¹ per cm³. Phonon drag and polarons are left out, and whether the crystal can be so doped or so heated isn't calculated.", "The remaining notes are on the crystal's structure and ground state.", "The gap in r²SCAN is typically 20 to 30% too narrow, by our tests."], "values": {"net_doping_per_cm3": [1e+18, 1e+19, 1e+20, 1e+21], "seebeck_coefficient_microvolt_per_K": {"300 K": [-551, -354, -169, -49], "600 K": [-642, -445, -251, -94], "900 K": [-698, -500, -304, -131]}, "seebeck_coefficient_with_scattering_by_density_of_states_microvolt_per_K": {"300 K": [-501, -305, -129, -23], "600 K": [-590, -393, -202, -54], "900 K": [-643, -445, -250, -86]}, "seebeck_coefficient_by_axis_microvolt_per_K": {"a": {"300 K": [-553, -356, -170, -52], "600 K": [-646, -449, -256, -100], "900 K": [-704, -506, -311, -138]}, "c": {"300 K": [-547, -350, -164, -35], "600 K": [-628, -430, -236, -66], "900 K": [-672, -474, -277, -95]}}, "conductivity_over_relaxation_time_1e18_per_ohm_m_s": {"300 K": [0.042, 0.42, 4.1, 38], "600 K": [0.04, 0.4, 4.0, 37], "900 K": [0.039, 0.38, 3.8, 36]}, "conductivity_over_relaxation_time_by_axis_1e18_per_ohm_m_s": {"a": {"300 K": [0.048, 0.48, 4.8, 46], "600 K": [0.047, 0.47, 4.7, 46], "900 K": [0.046, 0.46, 4.6, 45]}, "c": {"300 K": [0.029, 0.29, 2.8, 22], "600 K": [0.026, 0.26, 2.6, 20], "900 K": [0.023, 0.23, 2.2, 17]}}, "fermi_level_above_the_conduction_band_bottom_eV": {"300 K": [-0.1, -0.04, 0.04, 0.22], "600 K": [-0.26, -0.14, -0.01, 0.21], "900 K": [-0.44, -0.26, -0.07, 0.19]}, "conductivity_mass_in_electron_masses": {"300 K": [0.68, 0.68, 0.68, 0.74], "600 K": [0.7, 0.7, 0.71, 0.76], "900 K": [0.73, 0.73, 0.74, 0.79]}, "seebeck_mass_in_electron_masses": {"300 K": [1.6, 1.6, 1.6, 1.6], "600 K": [1.6, 1.6, 1.6, 1.7], "900 K": [1.6, 1.6, 1.6, 1.7]}, "highest_power_factor_over_relaxation_time_1e10_W_per_m_K2_s": {"300 K": 12, "600 K": 34, "900 K": 61}, "doping_at_that_power_factor_per_cm3": {"300 K": 2e+20, "600 K": 5e+20, "900 K": 9e+20}, "seebeck_coefficient_at_that_power_factor_microvolt_per_K": {"300 K": -132, "600 K": -131, "900 K": -136}, "gap_of_these_bands_eV": 5.73}, "structure": {"cell": {"a": 3.257, "c": 7.999}, "sites": [["Ca", "2d", "1/3", "2/3", 0.323], ["Mg", "1a", 0, 0, 0], ["O", "1b", 0, 0, 0.5], ["O", "2d", "1/3", "2/3", 0.8536]], "relaxed_in": "r²SCAN", "starting_structure": "a calculated one from the Open Quantum Materials Database"}, "ground_state": {"method": "r²SCAN", "program": "dft", "energy_above_hull_meV_per_atom": 80, "magnetic_order": "none"}, "notes_on_the_results": {"notes": ["The bands are r²SCAN's, corrected by a fit to HSE06's own levels at 62 k-points. Near the edges the fit misses a point that is left out of it by about 2 meV, on average.", "The bands have a gap of 5.73 eV, against a gap of 4.59 eV in r²SCAN with spin–orbit coupling.", "Within 0.3 eV of their bottom, the conduction bands have minima at M (3 valleys) and at Γ (one valley, 0.28 eV higher). Valleys with a barrier of under 15 meV between them count as one."]}, "run_times": {"this_property": ["r²SCAN+SOC single point with band energies, 2 runs (6 atoms, 144 k-points): 10 s (bands at 69 k-points) and 10 s (bands at 120 k-points) on 16 vCPUs (AMD EPYC).", "r²SCAN+SOC single point with band energies, 2 runs (6 atoms, 144 k-points): 10 s (bands at 63 k-points) and 10 s (bands at 14 k-points) on 4 vCPUs.", "Gaussian-process model of a hybrid's correction to the bands, 3 runs: 1 to 2 s each on 4 vCPUs (Intel Xeon), summing to 4 s.", "HSE06+SOC single point with band energies, 2 runs (6 atoms, 72 k-points, light settings): 34 s (bands at 20 k-points) and 40 s (bands at 28 k-points) on 16 vCPUs (AMD EPYC).", "BoltzTraP2, band interpolation and Boltzmann transport (6 atoms, 8 bands, 212 irreducible k-points): 9 s on 4 vCPUs (Intel Xeon).", "BoltzTraP2, band interpolation and search for valleys (6 atoms, 8 bands, 212 irreducible k-points): 6 s on 4 vCPUs (Intel Xeon).", "Together these used 28 vCPU-minutes."]}}